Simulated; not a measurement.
{"formula": "Ca2Mg3Ir2Ga", "space_group": "Cm", "property": "relaxed structure and formation energy", "method": {"name": "r²SCAN", "program": "our DFT code", "known_error": "On alloys and other crystals with few anions or none in our tests, it missed measured formation enthalpies by 0.05 eV per atom and volumes by 1.5% on average. Its competing phases and elements may have used any of our builds. Put on one zero, their energies agreed within 0.13 meV per atom in nine of ten, but about one magnetic run in fifty ended in another state."}, "notes": ["A learned potential took the relaxation's first steps, and DFT finished it. No distortion of lower symmetry was looked for, except any that an order of spins or orbitals brings, so the crystal may be unstable against one.", "The values with spin–orbit coupling rest on a further run, with no atom moved. All the others leave it out. In our tests on six compounds, our DFT code and VASP differed by 0.01 eV per atom on average in the coupling's effect on the formation energy.", "The hull is built from a list of measured and predicted phases of these elements, in the same method. Most of those were relaxed by a learned potential and then loosely by DFT, which in a few left the potential's cell as it was.", "In our tests the cohesive energies of 22 transition metals missed by 0.4 eV per atom on average, and a compound carries its elements' errors in proportion.", "The states at the Fermi level are averaged over about 0.1 eV.", "A label such as Ca1 counts that element's sites, in the structure's order.", "The formation energy is relative to fcc Ca, hcp Mg, fcc Ir and α-Ga.", "Our list of phases has no other structure of this formula, so none was compared."], "values": {"formation_energy_eV_per_atom": -0.45, "energy_above_hull_meV_per_atom": 37, "cohesive_energy_eV_per_atom": 3.75, "band_gap_eV": 0.0, "states_at_fermi_level_per_eV_per_atom": 0.5, "unenhanced_sommerfeld_coefficient_mJ_per_K2_per_mol_of_atoms": 1.17, "density_g_per_cm3": 5.91, "volume_Å3_per_atom": 21.34, "magnetic_order": "none", "formation_energy_with_spin_orbit_eV_per_atom": -0.433, "band_gap_with_spin_orbit_eV": 0.0, "states_at_fermi_level_with_spin_orbit_per_eV_per_atom": 0.48, "dimensions_of_bonding": 3, "is_polar": true, "nearest_neighbours_Å": {"Ir–Ga": 2.55, "Mg–Ir": 2.64, "Ca–Ir": 2.93}, "neighbours": {"Ca1": "3 Ir (1 at 2.93 and 2 at 3.11 Å), 3 Ga (1 at 3.17 and 2 at 3.49 Å) and 7 Mg at 3.31 to 3.43 Å", "Ca2": "3 Ir (2 at 3.02 and 1 at 3.06 Å), 8 Mg at 3.23 to 3.51 Å and 2 Ga at 3.29 Å", "Mg1": "3 Ir (2 at 2.73 and 1 at 2.76 Å), 4 Mg (2 at 2.93, 1 at 2.96 and 1 at 3.54 Å) and 5 Ca (1 at 3.33, 2 at 3.43 and 2 at 3.51 Å)", "Mg2": "3 Ir at 2.64 Å, 1 Mg at 2.96 Å, 2 Ga at 2.96 Å and 5 Ca (1 at 3.23, 2 at 3.31 and 2 at 3.38 Å)", "Mg3": "3 Ir (1 at 2.72 and 2 at 2.73 Å), 3 Mg (2 at 2.93 and 1 at 3.54 Å), 1 Ga at 2.93 Å and 5 Ca (1 at 3.33, 2 at 3.42 and 2 at 3.50 Å)", "Ir1": "2 Ga at 2.55 Å, 4 Mg (1 at 2.64, 2 at 2.73 and 1 at 2.76 Å) and 3 Ca (1 at 2.93 and 2 at 3.11 Å)", "Ir2": "1 Ga at 2.57 Å, 5 Mg (2 at 2.64, 1 at 2.72 and 2 at 2.73 Å) and 3 Ca (2 at 3.02 and 1 at 3.06 Å)", "Ga": "3 Ir (2 at 2.55 and 1 at 2.57 Å), 3 Mg (1 at 2.93 and 2 at 2.96 Å) and 5 Ca (1 at 3.17, 2 at 3.29 and 2 at 3.49 Å) [1 more Mg at 3.49 Å]"}, "shortest_distances_of_other_pairs_Å": {"Ca–Ca": 3.93}, "lowest_mixture_of_other_formulas": [{"formula": "CaMg2Ir", "space_group": "Pnma", "share_of_atoms": 0.5, "formation_energy_eV_per_atom": -0.392, "structure_is_by_analogy": true}, {"formula": "Ca3Ir2Ga3", "space_group": "Pnma", "share_of_atoms": 0.333, "formation_energy_eV_per_atom": -0.697, "structure_is_from": "the Materials Project"}, {"formula": "Mg3Ir", "space_group": "P6_3cm", "share_of_atoms": 0.167, "formation_energy_eV_per_atom": -0.35, "structure_is_from": "the Materials Project"}], "energy_above_that_mixture_meV_per_atom": 37}, "structure": {"cell": {"a": 10.432, "b": 4.215, "c": 7.767, "beta": 91.33}, "sites": [["Ca", "2a", 0, 0, 0], ["Ca", "2a", 0.1171, 0, 0.5228], ["Mg", "2a", 0.3931, 0, 0.3147], ["Mg", "2a", 0.4019, 0, 0.6952], ["Mg", "2a", 0.7182, 0, 0.1935], ["Ir", "2a", 0.2804, 0, 0.989], ["Ir", "2a", 0.8242, 0, 0.5167], ["Ga", "2a", 0.7257, 0, 0.8165]], "relaxed_in": "r²SCAN", "before_relaxation": {"source": "a calculated one from the Open Quantum Materials Database", "space_group": "Cm", "cell": {"a": 10.441, "b": 4.268, "c": 7.729, "beta": 91.53}, "sites": [["Ca", "2a", 0, 0, 0], ["Ca", "2a", 0.1243, 0, 0.5221], ["Mg", "2a", 0.3987, 0, 0.3108], ["Mg", "2a", 0.4125, 0, 0.6948], ["Mg", "2a", 0.7178, 0, 0.1931], ["Ir", "2a", 0.2808, 0, 0.9865], ["Ir", "2a", 0.8325, 0, 0.5142], ["Ga", "2a", 0.7235, 0, 0.8126]]}}, "notes_on_the_results": {"notes": ["No moments survive from a start with parallel spins."]}, "run_times": {"relaxation_and_ground_state": ["The learned potential PET-MAD, first guess at the structure, which DFT may not use (8 atoms): 15 s on 4 vCPUs (AMD EPYC).", "Our DFT code, r²SCAN single point, 2 runs (8 atoms): 18 s (225 k-points, light settings) and 23 s (60 k-points, spin-polarised) on 4 vCPUs (AMD EPYC).", "Our DFT code, r²SCAN single point, 2 runs (8 atoms): 10 s (225 k-points, spin-polarised, light settings) and 14 s (540 k-points) on 16 vCPUs (AMD EPYC).", "Our DFT code, r²SCAN relaxation, 2 runs (8 atoms, 5 steps): 14 s (240 k-points) and 23 s (540 k-points) on 16 vCPUs (AMD EPYC).", "Our DFT code, r²SCAN single point with band energies (8 atoms, 288 k-points, bands at 377 k-points): 26 s on 16 vCPUs (AMD EPYC).", "Our DFT code, r²SCAN single point with density of states (8 atoms, 108 k-points, 864-point k-mesh for the density of states): 14 s on 16 vCPUs (AMD EPYC).", "Our DFT code, r²SCAN+SOC single point with density of states (8 atoms, 108 k-points, 864-point k-mesh for the density of states): 46 s on 16 vCPUs (AMD EPYC).", "Together these used 43 vCPU-minutes."]}}